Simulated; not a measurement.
{"formula": "Rb2TeI4", "space_group": "I4/mmm", "property": "electric field gradients and quadrupole couplings", "method": {"name": "r²SCAN+rVV10", "program": "dft", "known_error": "In our tests on 74 crystals, 83 quadrupole couplings of various elements lay typically 10% from the measured ones, and within 25% four times in five, though small ones can be far off."}, "notes": ["The gradients are for atoms at rest. Vzz is the tensor's principal value of largest size. A coupling is the size of eQVzz/h, for the isotope's tabulated quadrupole moment Q (Stone, IAEA, INDC(NDS)-0833, 2021).", "Spin–orbit coupling is left out, which can move the gradients at and beside Te and I. In our tests it moved some heavy elements' by next to nothing, and Bi's in Bi₂Se₃ by over half.", "The remaining notes are on the crystal's structure and ground state.", "The gap of a halide in r²SCAN+rVV10 is typically 25 to 35% too narrow, by our tests."], "structure": {"cell": {"a": 8.342, "c": 9.216}, "sites": [["Rb", "4d", 0, 0.5, 0.25], ["Te", "2a", 0, 0, 0], ["I", "8h", 0.2529, 0.2529, 0]], "relaxed_in": "r²SCAN+rVV10", "starting_structure": "a calculated one from the Alexandria database"}, "values": {"sites": {"Rb": {"Vzz_1e21_V_per_m2": 0.131, "asymmetry": 0.0, "isotope": "87Rb", "quadrupole_coupling_size_MHz": 0.422, "highest_NQR_line_MHz": 0.211}, "Te": {"Vzz_1e21_V_per_m2": -137, "asymmetry": 0.0}, "I": {"Vzz_1e21_V_per_m2": 49.5, "asymmetry": 0.14, "Vzz_axis": "at right angles to c (towards a neighbouring Te)", "isotope": "127I", "quadrupole_coupling_size_MHz": 823, "highest_NQR_line_MHz": 246}}}, "ground_state": {"method": "r²SCAN+rVV10", "program": "dft", "energy_above_hull_meV_per_atom": 31, "magnetic_order": "none"}, "notes_on_the_results": {"notes": ["Among the atoms of I, Vzz lies along 2 different directions.", "By Löwdin's projections, I's p orbital along the axis of Vzz holds 1.56 electrons, and the two across it 1.93 each on average. These counts move charge from anions to cations, so they compare only between sites with like neighbours, and to about 0.03 electron. In our tests such counts followed large changes of a gradient, but not always those of about 10%."]}, "run_times": {"this_property": ["r²SCAN+rVV10 single point with electric field gradients (7 atoms, 5×5×5 k-mesh): 23 s on 4 vCPUs (Intel Xeon).", "r²SCAN+rVV10 single point (7 atoms, 5×5×5 k-mesh): 33 s on 4 vCPUs (Intel Xeon).", "Together these used 3.7 vCPU-minutes."]}}